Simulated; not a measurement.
{"formula": "La10Sn4N3", "space_group": "I4/mmm", "property": "orbital make-up of the electronic states", "method": {"name": "r²SCAN, with Löwdin's projections of the states", "program": "our DFT code", "known_error": "In our tests on 61 crystals, our DFT code and VASP agreed within 0.05 eV on a centre and 1 point on a share nine times in ten, but another choice of orbitals often changes a share by 10 to 60% of itself, and typically moves a centre by 0.1 eV, or by 0.3 for an early metal's d and 0.7 for a metal's p."}, "notes": ["Our DFT code projects the states on free atoms' orbitals, made orthogonal by Löwdin's method, and our own script averages over energy, so counts and shares are approximate.", "A shell's centre is the mean energy of the middle 80% of its filled states, over all its element's atoms, and its marks are the means around their 10% and 90% points. Its count includes its share of the bonds, so a formally empty shell has one too.", "What a shell has below the lowest energy that is counted, as in the 2s bands of N, O and F, is left out, so its count can be short.", "Energies are from the Fermi level, and states are counted down to −12 eV, or −17 for Sn 5s. A shell may have gaps between its marks, so its centre is a mean and needn't be a level. Weight in a distant band can pull a mark far out, and the centre too.", "Densities of states are of both spins, and are converged to about 5%, except beside narrow peaks and in dips. Those at the Fermi level are averaged over about 0.1 eV, so beside a steep edge they take in its tail.", "The rest of the states lies in shells that aren't named, such as most elements' outer s, or in no orbital, as between the atoms. Most metals' empty p shells aren't projected on, so their neighbours' counts and shares take in part of that weight.", "The d shell of La is wide enough to take in part of the neighbours' states, so its weight in the filled states and at the Fermi level can be too high.", "The f shell of La is empty in the free atom, so its count is mixed in from other states, and its weight in the filled states and at the Fermi level depends much on the projection.", "These states are calculated without spin–orbit coupling, which would split Sn 5p."], "structure": {"cell": {"a": 5.081, "c": 37.095}, "sites": [["La", "4c", 0, 0.5, 0], ["La", "4e", 0, 0, 0.0678], ["La", "4e", 0, 0, 0.2106], ["La", "8g", 0, 0.5, 0.1368], ["Sn", "4e", 0, 0, 0.301], ["Sn", "4e", 0, 0, 0.4317], ["N", "2a", 0, 0, 0], ["N", "4e", 0, 0, 0.1423]], "relaxed_in": "r²SCAN", "starting_structure": "a calculated one from the Alexandria database"}, "values": {"filled_shells": {"La 5d": {"electrons_per_atom": 1.9, "centre_eV": -2.09, "lower_mark_eV": -5.1, "upper_mark_eV": -0.3}, "La 4f": {"electrons_per_atom": 0.2, "centre_eV": -1.94, "lower_mark_eV": -3.8, "upper_mark_eV": -0.2}, "Sn 5s": {"electrons_per_atom": 1.4, "centre_eV": -7.14, "lower_mark_eV": -7.5, "upper_mark_eV": -6.5}, "Sn 5p": {"electrons_per_atom": 3.0, "centre_eV": -1.81, "lower_mark_eV": -2.7, "upper_mark_eV": -1.0}, "N 2p": {"electrons_per_atom": 3.9, "centre_eV": -3.28, "lower_mark_eV": -4.2, "upper_mark_eV": -2.3}}, "states_at_the_fermi_level_per_eV_per_atom": 0.66, "mean_states_per_eV_per_atom_in_ranges_from_the_fermi_level": {"−1.5 to 0 eV": 0.5, "−0.3 to 0 eV": 0.5, "0 to 0.3 eV": 0.75, "0 to 1.5 eV": 1.13}, "shares_at_the_fermi_level_percent": {"La 5d": 74, "La 4f": 11, "Sn 5p": 9, "N 2p": 2, "the rest": 4}, "states_at_the_fermi_level_per_eV_per_atom_of_its_element": {"La 5d": 0.82, "La 4f": 0.13, "Sn 5s": 0.009, "Sn 5p": 0.26, "N 2p": 0.064}}, "ground_state": {"method": "r²SCAN", "program": "our DFT code", "energy_above_hull_meV_per_atom": 7, "magnetic_order": "none"}, "notes_on_the_results": {"notes": ["Within 1.5 eV of the Fermi level the density of states, per eV and atom and averaged over about 0.1 eV, is highest (1.97) at the upper end of that range. Within 1.5 eV of the Fermi level it is lowest (0.10) at −0.85 eV."]}, "run_times": {"this_property": ["Our DFT code, r²SCAN single point with density of states (17 atoms, 7×7×7 k-mesh, 13×13×13 k-mesh for the density of states): 90 s on 16 vCPUs (AMD EPYC)."]}}